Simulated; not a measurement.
{"formula": "CeNi2Al3", "space_group": "P6/mmm", "property": "sound speeds, the Debye temperature, and rough estimates of the thermal conductivity", "method": {"name": "Christoffel's equation for sound, starting from the crystal as relaxed in optB88-vdW", "program": "VASP 6.6.1", "run_in": "optB88-vdW", "by_quantity": ["Debye temperature, longitudinal speed of sound, transverse speed of sound: optB88-vdW, from the elastic constants"], "in_general": "The elastic constants, from strained cells in the ground state's own method, give the speeds and the Debye temperature. Cahill's model gives the conductivity of a glass, and Slack's formula a rough one for the crystal, with no scattering calculated and the anharmonicity guessed from Poisson's ratio. In our test on 51 measured crystals, with r²SCAN's elastic constants, Slack's was typically off by a factor of 2.6, either way. The ground state's own program gives the stresses. Our own scripts fit the elastic constants to them, and apply the published formulas."}, "structure": {"cell": {"a": 5.293, "c": 4.029}, "sites": [["Ce", "1a", 0, 0, 0], ["Ni", "2c", "1/3", "2/3", 0], ["Al", "3g", 0.5, 0, 0.5]], "relaxed_in": "optB88-vdW", "starting_structure": "a calculated one from the Materials Project"}, "values": {"longitudinal_sound_speed_of_a_polycrystal_in_km/s": 5.98, "shear_sound_speed_of_a_polycrystal_in_km/s": 3.42, "Debye_mean_of_the_sound_speeds_in_km/s": 3.8, "highest_sound_speed_in_any_direction_in_km/s": 6.23, "lowest_sound_speed_in_any_direction_in_km/s": 3.23, "acoustic_impedance_of_a_polycrystal_in_MRayl": 34.4, "Debye_temperature_from_the_elastic_constants_in_K": 446, "least_lattice_thermal_conductivity_at_300_K_by_Cahill's_model_in_W/(m_K)": 0.97, "lattice_thermal_conductivity_at_300_K_by_Slack's_formula_in_W/(m_K)": null}, "notes_on_the_results": {"notes": ["Sound, from the elastic constants by VASP's optB88-vdW: in a polycrystal 5.98 km/s lengthwise and 3.42 in shear, from a bulk modulus of 116 GPa, a shear modulus of 67.3 GPa and a density of 5.75 g/cm³. Its acoustic impedance is 34.4 MRayl.", "The three waves' speeds in km/s are 5.72, 3.65 and 3.31 along a; 6.17, 3.65 and 3.65 along c. Over all directions they range from 3.23 to 6.23.", "Debye temperature: 446 K, from a mean speed of 3.80 km/s, which is over the single crystal's directions and weights the slowest waves most.", "Cahill's model gives 0.97 W/(m K) at 300 K for the conductivity that its lattice would have as a glass, which is roughly the least that it could have.", "In optB88-vdW it is a metal, whose electrons carry and scatter heat, so Slack's estimate is left out."]}, "run_times": {"this_calculation": ["The learned potential PET-OMat, finite-difference Hessian to precondition DFT's relaxation, 4 runs (6 atoms): 1 to 11 s each on 4 vCPUs (AMD EPYC), summing to 23 s.", "VASP, optB88-vdW relaxation in a fixed cell for the elastic constants, 4 runs (6 atoms, 2,873 k-points): from 5.4 min (1 step) to 32 min (2 steps) on 16 vCPUs, summing to 70 min.", "Together these used 19 vCPU-hours."]}}